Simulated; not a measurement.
{"formula": "V5Si3", "space_group": "I4/mcm", "property": "relaxed structure and ground state", "method": {"name": "r²SCAN+D4", "program": "dft", "in_general": "The crystal is relaxed with density functional theory in a plane-wave PAW code, using r²SCAN+D4, with spin. That is r²SCAN, a meta-GGA functional, with the D4 correction for dispersion forces. DFT starts from a learned potential's guess (PET-MAD or PET-OMat) where that lies near the starting structure, and from the starting structure too where the guess goes far. A few collinear magnetic orders are tried wherever a moment survives, and the relaxation keeps the starting symmetry unless such an order lowers it. All this is at 0 K, for perfectly ordered crystals, without zero-point energy, spin–orbit coupling or a Hubbard U. D4 adds an attraction between pairs of atoms, whose strength goes by their elements, their numbers of neighbours and their estimated charges, and a term for triples. For many elements the pairs' strength can change abruptly with the number of neighbours, which put steps of up to 40 meV per atom in the energies of their measured crystals as we scaled the cells. Such steps turned up with Be, Na, Mg, K, Ca, Cr, Mn, Fe, Co, Ni, Rb, Sr, Tc, Ru, Pd, In, Sn, Cs, Ba, Eu, Re, Os, Tl and Pb, though seldom with some of them. Smaller ones, of up to about 7 meV per atom, also turned up with some of the other elements, most often Mo and W."}, "structure": {"cell": {"a": 9.328, "c": 4.683}, "sites": [["V", "4b", 0, 0.5, 0.25], ["V", "16k", 0.0745, 0.2246, 0], ["Si", "4a", 0, 0, 0.25], ["Si", "8h", 0.166, 0.666, 0]], "relaxed_in": "r²SCAN+D4", "starting_structure": "a measured one from the Crystallography Open Database", "before_relaxation": {"space_group": "I4/mcm", "cell": {"a": 9.429, "c": 4.756}, "sites": [["V", "4b", 0, 0.5, 0.25], ["V", "16k", 0.074, 0.223, 0], ["Si", "4a", 0, 0, 0.25], ["Si", "8h", 0.17, 0.67, 0]]}}, "values": {"volume_Å3_per_atom": 12.73, "density_g_per_cm3": 5.52, "formation_energy_eV_per_atom": -0.65, "band_gap_eV": 0.0, "magnetic_order": "none"}, "measured": ["Measured at an unlisted temperature: a = 9.429 Å and c = 4.756 Å (Acta Chemica Scandinavica 9, 1107, 1955; COD 1539602). The relaxed volume is 3.6% smaller. In the measured cell, the relaxed fractional coordinates put every atom within 0.06 Å of its measured place."], "notes_on_the_results": {"notes": ["Relaxed V₅Si₃: space group I4/mcm, 16 atoms in the primitive cell, 12.73 Å³ per atom, 5.52 g/cm³", "Neighbours: V1 has 10 V (2 at 2.34 and 8 at 2.91 Å) and 4 Si at 2.48 Å. V2 has 6 Si at 2.46 to 2.69 Å and 9 V at 2.65 to 3.12 Å. Si1 has 2 Si at 2.34 Å and 8 V at 2.50 Å. Si2 has 10 V (2 at 2.46, 4 at 2.48 and 4 at 2.69 Å).", "Formation energy: −0.650 eV per atom, from bcc V (space group Im-3m) and Si (space group Fd-3m).", "Magnetism: no moments. No lower state came from starting with parallel or opposed spins.", "Band gap (r²SCAN+D4): none, so it is a metal. The density of states at the Fermi level, averaged over about 0.1 eV, is 0.57 per eV per atom."]}, "run_times": {"this_calculation": ["r²SCAN+D4 single point, 6 runs (16 atoms): from 6 s (160 k-points, light settings) to 14 s (160 k-points, spin-polarised, light settings) on 4 vCPUs (AMD EPYC), summing to 56 s.", "r²SCAN+D4 single point, 10 runs: from 6 s to 22 s (both of those: 16 atoms, 160 k-points, spin-polarised, light settings) on 16 vCPUs, summing to 2.1 min.", "r²SCAN+D4 relaxation (16 atoms, 180 k-points, 6 steps): 12 s on 16 vCPUs (Intel Xeon).", "r²SCAN+D4 single point with band energies (16 atoms, 320 k-points, bands at 129 k-points): 8 s on 16 vCPUs (AMD EPYC).", "Together these used 42 vCPU-minutes."]}}